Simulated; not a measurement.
{"formula": "CoNi2Ga4", "space_group": "I4/mmm", "property": "magnetic moments under pressure", "method": {"name": "r²SCAN, from cells of slightly less and more volume with the shape and atoms relaxed, at 0 K", "program": "dft", "known_error": "In our tests of r²SCAN on three strongly magnetic metals, the net moment's fall with pressure was within 12% of the measured one in two of them, but three times too small in YFe₂, and in 29 crystals whose d ln m/d ln V was 1 or more, another meta-GGA found no magnetic order in half, and typically differed by a factor of two in the rest."}, "notes": ["The remaining notes are on the crystal's structure and ground state.", "r²SCAN puts the magnetic metals Cr, Fe and Co too low in energy beside many of their compounds, so one that has been made can seem unstable, most of all where that element is among its competing phases.", "r²SCAN can give a metal moments that are too large, or that the real one lacks, and can choose the wrong order."], "values": {"log_moment_slope_with_log_volume": 1.71, "hydrostatic_bulk_modulus_GPa": 149}, "structure": {"cell": {"a": 5.611, "c": 5.864}, "sites": [["Co", "2a", 0, 0, 0], ["Ni", "4c", 0, 0.5, 0], ["Ga", "8f", 0.25, 0.25, 0.25]], "relaxed_in": "r²SCAN", "starting_structure": "a calculated one from the Alexandria database"}, "ground_state": {"method": "r²SCAN", "program": "dft", "energy_above_hull_meV_per_atom": 84, "magnetic_order": "ferromagnetic"}, "notes_on_the_results": {"notes": ["With 2% less and more volume (steps of 0.02 in ln V), and the shape and atoms relaxed, in the same magnetic order, the pressure changes by +3.13 and −2.83 GPa, which is a bulk modulus of 149 GPa. Each 1% of volume changes a by 0.34% and c by 0.33%.", "The integral of the spin density's size, which is 0.21 μB per atom, changes by −3.33% when squeezed and by +3.52% when stretched, so d ln m/d ln V is 1.71. The net moment changes by −0.028 and +0.031 μB per formula unit."]}, "run_times": {"this_property": ["r²SCAN relaxation in a fixed cell, 7 runs (7 atoms, 10×10×10 k-mesh, spin-polarised, 1 step): 5 to 17 s each on 16 vCPUs, summing to 64 s."]}}